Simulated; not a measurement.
{"formula": "Hf2FeGe2", "space_group": "C2/m", "property": "magnetic ground state among collinear orders", "method": {"name": "r²SCAN", "program": "dft", "known_error": "On metals of V to Ni other than oxides and halides in our tests, it told rightly whether a magnet has a net moment or is an antiferromagnet in 82 of 96, made strong magnets' net moments 14% too large on average, and gave moments to 13 of 22 that have no magnetic order. Its competing phases and elements may have used any of our builds. Put on one zero, their energies agreed within 0.13 meV per atom in nine of ten, but about one magnetic run in fifty ended in another state."}, "notes": ["The moments are spins alone, and a site's is that within a sphere whose radius is about 0.4 of its atom's shortest bond.", "The values with spin–orbit coupling rest on a further run, with no atom moved and the spins started along c. All the others leave it out.", "r²SCAN puts the magnetic metals Cr, Fe and Co too low in energy beside many of their compounds, so one that has been made can seem unstable, most of all where that element is among its competing phases.", "Plain r²SCAN's moments in the antiferromagnetic metals that we tested were about right where the measured ones are large, but 1 to 2 μB too high where those are about 2 μB or less. Plain r²SCAN also gives moments, small or large, to many metals that have no magnetic order."], "caution": "Some of these results are doubtful; see the notes after them.", "values": {"magnetic_order": "antiferromagnetic", "kind_of_order_is_decided_in_this_method": true, "net_moment_μB_per_formula_unit": 0.0, "site_moments_μB": {"Fe": [2.05, -2.05]}, "with_spin_orbit": {"sizes_of_spin_moments_μB": {"Fe": 2.05}}, "without_it_on_the_same_k_points": {"sizes_of_spin_moments_μB": {"Fe": 2.05}}, "list_of_orders": [{"order": "the ground state's order (spins opposed in half of the Fe–Fe pairs at 3.10 Å, all at 5.04 Å, all at 5.99 Å and none at 6.24 Å)", "energy_meV_per_magnetic_atom": -76}, {"order": "spins opposed in half of the Fe–Fe pairs at 3.10 Å, all at 5.04 Å, none at 5.99 Å and none at 6.24 Å", "energy_meV_per_magnetic_atom": -73}, {"order": "spins opposed in half of the Fe–Fe pairs at 3.10 Å, none at 5.04 Å, none at 5.99 Å and none at 6.24 Å", "energy_meV_per_magnetic_atom": -67}, {"order": "spins opposed in half of the Fe–Fe pairs at 3.10 Å, none at 5.04 Å, all at 5.99 Å and none at 6.24 Å", "energy_meV_per_magnetic_atom": -67}, {"order": "spins opposed in all of the Fe–Fe pairs at 3.10 Å, all at 5.04 Å, all at 5.99 Å and none at 6.24 Å", "energy_meV_per_magnetic_atom": -11.6}, {"order": "parallel spins", "energy_meV_per_magnetic_atom": 0}]}, "structure": {"cell": {"a": 9.986, "b": 3.94, "c": 9.63, "beta": 118.23}, "sites": [["Hf", "4i", 0.0038, 0, 0.3275], ["Hf", "4i", 0.1878, 0, 0.1002], ["Fe", "4i", 0.2851, 0, 0.6338], ["Ge", "4i", 0.3537, 0, 0.4234], ["Ge", "4i", 0.4789, 0, 0.1214]], "relaxed_in": "r²SCAN", "starting_structure": "a calculated one from the Alexandria database"}, "ground_state": {"method": "r²SCAN", "program": "dft", "energy_above_hull_meV_per_atom": 40}, "notes_on_the_results": {"notes": ["By their coarse meshes of k-points, the list's energies can be several meV off.", "Spins are opposed in half of the Fe–Fe pairs at 3.05 Å and in all at 3.94 Å.", "This is the lowest state found from 20 collinear starts. The list's distances and energies, per Fe, are from rougher runs with fewer k-points, on the structure relaxed from parallel spins. With the two compared states relaxed and with the full k-points, this state lies 86 meV per Fe below parallel spins. The list leaves out further states, from −53 up.", "In its magnetic order, a distortion shifts atoms by up to 0.03 Å, which is averaged out in the structure that is given."]}}